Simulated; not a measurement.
{"formula": "SrIn2As", "space_group": "Amm2", "property": "Bader charges", "method": {"name": "r²SCAN+rVV10, with Bader's analysis of the density", "program": "our DFT code", "known_error": "In our tests on over 100 crystals, our DFT code's and VASP's mean charges of an element differed by 0.01 e in the median, and by about 0.3 e at most, in perchlorates, where our DFT code's match a calculation with all the electrons."}, "notes": ["A Bader charge is not an oxidation state: in a salt it's usually smaller, and in an alloy it also counts how the atoms share the space.", "Our own script averages the atoms' charges, and gives any maximum of the density on a bond between two like atoms of a non-metal or metalloid to those atoms.", "Electrons between the atoms, as in an electride, count as an atom's unless the density has a maximum there."], "values": {"mean_charges_e": {"Sr": 1.39, "In": 0.0, "As": -1.38}, "mean_basin_volumes_Å3": {"Sr": 19.9, "In": 29.5, "As": 32.7}}, "structure": {"cell": {"a": 4.006, "b": 4.72, "c": 11.79}, "sites": [["Sr", "2a", 0, 0, 0], ["In", "2a", 0, 0, 0.2832], ["In", "2b", 0.5, 0, 0.7004], ["As", "2b", 0.5, 0, 0.46]], "relaxed_in": "r²SCAN+rVV10", "starting_structure": "a calculated one from the Alexandria database"}, "ground_state": {"method": "r²SCAN+rVV10", "program": "our DFT code", "energy_above_hull_meV_per_atom": 132, "magnetic_order": "none"}, "run_times": {"this_property": ["Our DFT code, r²SCAN+rVV10 single point with Bader charges (4 atoms, 1,920 k-points): 13 s on 16 vCPUs (AMD EPYC)."]}}